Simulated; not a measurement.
{"formula": "C5H4OS3", "space_group": "P2_1/c", "property": "refractive index and optical absorption", "method": {"name": "r²SCAN+rVV10 by independent particles, moved to HSE06's gap, without excitons, local fields, phonons or spin–orbit coupling", "program": "dft", "known_error": "In our tests on three crystals of molecules or rare-gas atoms the refractive index was 6 to 9% too high, partly because their relaxed cells are denser than the measured ones."}, "notes": ["Local fields, which are strong in a molecule or a molecular ion, would lower the index most along its bonds, and can halve the birefringence, though they hardly changed a carbonate's.", "The onsets rest on HSE06's gap, which is too narrow in such crystals, and leave out excitons, which lower a real edge and so take back much of that error, or reverse it. In our two tests, that gap lay 0.3 and 0.4 eV above the measured edge of absorption.", "Coordinates of k are in the reciprocal axes of the conventional cell.", "The remaining notes are on the crystal's structure and ground state.", "In a crystal of molecules, the gap in r²SCAN+rVV10 was typically 35 to 45% narrower than by G₀W₀ in our tests."], "values": {"refractive_index_at_long_wavelengths": 1.99, "electronic_permittivity": 3.97, "refractive_index_at_589_nm": 2.07, "refractive_index_at_589_nm_by_polarisation": {"at 23° from a": 1.76, "along b": 2.17, "at 16° from c": 2.24}, "birefringence_at_long_wavelengths": 0.428, "birefringence_at_589_nm": 0.481, "abbe_number": 17, "onset_of_direct_absorption_at_1_per_μm_eV": 3.64, "onset_above_band_gap_eV": 0.07, "onset_of_direct_absorption_at_10_per_μm_eV": 3.7, "direct_absorption_at_589_nm_per_μm": 0, "efficiency_of_an_ideal_solar_cell_0.5_μm_thick_by_direct_absorption_percent": 0.7}, "structure": {"cell": {"a": 3.943, "b": 10.972, "c": 14.595, "beta": 96.35}, "sites": [["C", "4e", 0.029, 0.1273, 0.4202], ["C", "4e", 0.0888, 0.6893, 0.9939], ["C", "4e", 0.1332, 0.2282, 0.3602], ["C", "4e", 0.1671, 0.1607, 0.9], ["C", "4e", 0.402, 0.1332, 0.7421], ["H", "4e", 0.0033, 0.1429, 0.5698], ["H", "4e", 0.1767, 0.5717, 0.1146], ["H", "4e", 0.2447, 0.0656, 0.4385], ["H", "4e", 0.365, 0.6964, 0.9979], ["O", "4e", 0.4731, 0.593, 0.8238], ["S", "4e", 0.0774, 0.1538, 0.0143], ["S", "4e", 0.2607, 0.2136, 0.2512], ["S", "4e", 0.3272, 0.0429, 0.8395]], "relaxed_in": "r²SCAN+rVV10", "starting_structure": "a measured one from the Crystallography Open Database"}, "ground_state": {"method": "r²SCAN+rVV10", "program": "dft", "energy_above_hull_meV_per_atom": 211, "magnetic_order": "none"}, "notes_on_the_results": {"notes": ["Every transition is moved up by 0.82 eV, which makes the least direct gap 3.64 eV, as in HSE06. The band gap in HSE06 is 3.57 eV, and without phonons nothing is absorbed between the two.", "The transition across r²SCAN+rVV10's least direct gap, at a point near k = (0.33, 0.11, −0.17), is weak: its Kane energy 2|p|²/m is 0.20 eV, as a mean over polarisations. The first transition at that point whose mean Kane energy is 1 eV or more lies 2.71 eV higher. But absorption is strong just above that gap, so the transition across the least direct gap doesn't describe the edge.", "The polarisations' onsets lie close together: their spread, from where one reaches 1 per μm to where all do, is 0.01 eV.", "Up to 11 eV, the mean ε₂, smoothed by 0.1 eV, has peaks of 3.5 at 4.6 eV, 5.0 at 6.4 eV and 5.0 at 8.4 eV.", "The remaining notes are on the crystal's structure and ground state.", "Its volume ends 6% smaller than in the measured structure from which it began. The calculation leaves out thermal and zero-point expansion."]}, "run_times": {"this_property": ["HSE06 single point with band energies (52 atoms, 24 k-points, bands at 7 k-points): 73 s on 32 vCPUs (Intel Xeon).", "r²SCAN+rVV10 single point with independent-particle optics (52 atoms, 32 k-points, 237 bands, k·p interpolation between the k-points): 36 s on 16 vCPUs (AMD EPYC).", "r²SCAN+rVV10 single point with independent-particle optics (52 atoms, 32 k-points, 1 k-point for the optics, 77 empty bands): 21 s on 16 vCPUs (AMD EPYC).", "Together these used 54 vCPU-minutes."]}}